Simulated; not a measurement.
{"formula": "AgTaO3", "space_group": "P4/mbm", "property": "Seebeck coefficient against doping and temperature", "of": {"carriers": "electrons"}, "method": {"name": "Boltzmann equation at a constant relaxation time, on r²SCAN's bands with spin–orbit coupling", "program": "The DFT code and BoltzTraP2 26.3.1"}, "notes": ["BoltzTraP2 interpolated the bands from 306 k-points that symmetry leaves distinct, and misses further points near the edges by about 2 meV.", "Each mass is that of one parabolic band with as many electrons and the same conductivity or Seebeck coefficient.", "The values without an axis are for grains of all orientations side by side.", "While one sign of carrier conducts, the coefficient depends on how the relaxation time changes with energy, and not on its length. The second set of values has scattering in proportion to the density of states, which in doped crystals missed measurements by more, nearly always falling short, and sometimes had the wrong sign.", "The highest power factor is sought among the dopings of 10¹⁷ to 10²¹ per cm³ that give the coefficient the carriers' own sign, and leave the Fermi level within 0.5 eV of the gap.", "Doping only moves the Fermi level in the static crystal's bands, which is crude at 10²¹ per cm³. Phonon drag and polarons are left out, and whether the crystal can be so doped or so heated isn't calculated.", "The remaining notes are on the crystal's structure and ground state.", "r²SCAN puts Cu's and Ag's filled d levels too high, so such a compound's gap is typically 0.8 to 1.5 eV too narrow, and can close."], "caution": "Some of these results are doubtful; see the notes after them.", "values": {"net_doping_per_cm3": [1e+18, 1e+19, 1e+20, 1e+21], "seebeck_coefficient_microvolt_per_K": {"300 K": [-564, -367, -187, -59], "600 K": [-665, -468, -274, -106], "900 K": [-718, -520, -324, -141]}, "seebeck_coefficient_with_scattering_by_density_of_states_microvolt_per_K": {"300 K": [-486, -292, -123, -35], "600 K": [-600, -403, -215, -77], "900 K": [-664, -466, -273, -111]}, "seebeck_coefficient_by_axis_microvolt_per_K": {"a": {"300 K": [-564, -368, -187, -67], "600 K": [-672, -474, -281, -117], "900 K": [-728, -530, -334, -152]}, "c": {"300 K": [-563, -367, -186, -50], "600 K": [-659, -461, -267, -94], "900 K": [-707, -509, -312, -128]}}, "conductivity_over_relaxation_time_1e18_per_ohm_m_s": {"300 K": [0.059, 0.59, 5.7, 49], "600 K": [0.054, 0.53, 5.3, 48], "900 K": [0.05, 0.5, 4.9, 46]}, "conductivity_over_relaxation_time_by_axis_1e18_per_ohm_m_s": {"a": {"300 K": [0.043, 0.43, 4.2, 38], "600 K": [0.04, 0.4, 3.9, 38], "900 K": [0.039, 0.39, 3.9, 38]}, "c": {"300 K": [0.091, 0.9, 8.8, 72], "600 K": [0.081, 0.8, 7.9, 67], "900 K": [0.072, 0.72, 7.1, 62]}}, "fermi_level_above_the_conduction_band_bottom_eV": {"300 K": [-0.1, -0.04, 0.03, 0.18], "600 K": [-0.26, -0.15, -0.02, 0.17], "900 K": [-0.45, -0.27, -0.09, 0.15]}, "conductivity_mass_in_electron_masses": {"300 K": [0.48, 0.48, 0.49, 0.57], "600 K": [0.53, 0.53, 0.54, 0.59], "900 K": [0.56, 0.56, 0.57, 0.61]}, "seebeck_mass_in_electron_masses": {"300 K": [1.7, 1.7, 1.8, 2.0], "600 K": [1.9, 1.9, 1.9, 1.9], "900 K": [1.9, 1.9, 1.9, 1.9]}, "highest_power_factor_over_relaxation_time_1e10_W_per_m_K2_s": {"300 K": 22, "600 K": 58, "900 K": 93}, "doping_at_that_power_factor_per_cm3": {"300 K": 3e+20, "600 K": 5e+20, "900 K": 8e+20}, "seebeck_coefficient_at_that_power_factor_microvolt_per_K": {"300 K": -125, "600 K": -146, "900 K": -155}, "gap_of_these_bands_eV": 2.02}, "structure": {"cell": {"a": 5.537, "c": 3.964}, "sites": [["Ag", "2c", 0, 0.5, 0.5], ["Ta", "2a", 0, 0, 0], ["O", "2b", 0, 0, 0.5], ["O", "4g", 0.2044, 0.7044, 0]], "relaxed_in": "r²SCAN", "starting_structure": "a calculated one from the Open Quantum Materials Database"}, "ground_state": {"method": "r²SCAN", "program": "dft", "energy_above_hull_meV_per_atom": 2, "magnetic_order": "none"}, "notes_on_the_results": {"notes": ["The bands have a gap of 2.02 eV, against a gap of 2.09 eV without spin–orbit coupling.", "Within 0.3 eV of their bottom, the conduction bands have minima at M (one valley, shared by 2 bands), at Γ (one valley, 0.02 eV higher), at Γ (one valley, 0.10 eV higher) and at Z (one valley, 0.17 eV higher). Valleys with a barrier of under 15 meV between them count as one."], "on_the_method": {"known_error": "In our only tests with gaps over 1 eV in r²SCAN, on three oxides and TiCoSb, whose gaps reach 2.2 eV, it fell short of all 14 measured coefficients, typically by a third."}}, "run_times": {"this_property": ["r²SCAN+SOC single point with band energies, 3 runs (10 atoms, 72 k-points): from 13 s (bands at 42 k-points) to 19 s (bands at 148 k-points) on 16 vCPUs (AMD EPYC), summing to 48 s.", "r²SCAN+SOC single point with band energies (10 atoms, 72 k-points, bands at 11 k-points): 13 s on 4 vCPUs (AMD EPYC).", "BoltzTraP2, band interpolation and Boltzmann transport (10 atoms, 10 bands, 306 irreducible k-points): 19 s on 4 vCPUs (AMD EPYC).", "BoltzTraP2, band interpolation and search for valleys (10 atoms, 10 bands, 306 irreducible k-points): 17 s on 4 vCPUs (AMD EPYC).", "Together these used 16 vCPU-minutes."]}}